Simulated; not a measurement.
{"formula": "Ba3Y2O5F2", "space_group": "I4/mmm", "property": "phonon spectrum", "method": {"name": "harmonic phonons by finite displacements in r²SCAN", "program": "Our DFT code for the forces and phonopy 4.13 for the interpolation, with our own scripts for the force constants and sums", "known_error": "In our tests of r²SCAN, 11 of 136 crystals with a measured structure had an imaginary mode, and in 7 crystals whose lowest mode was at 20i to 73i cm⁻¹, VASP's lay within 9 cm⁻¹ of it."}, "notes": ["The force constants are from frozen waves at 4 distinct wavevectors, on a superlattice that is at least 8 Å across.", "The LO–TO splitting is from Born charges and ε∞ found by perturbation theory in our DFT code with r²SCAN.", "The optical frequencies at Γ are without the shift of the longitudinal modes.", "The zone's boundary is listed only where a wave doubles the cell.", "The dispersion's lines are in the reciprocal axes of the conventional cell, and run from Γ up to the wave that doubles the primitive cell. A point with * is interpolated, which is least sure for the lowest branches, and can make a real mode imaginary. At ζ = 0 the longitudinal modes have their shift for that direction. On a superlattice under 10 Å across, a low mode with * can be off by half or more, as one was in our test of HfVGe.", "A negative frequency is an imaginary one.", "Wavevectors q are in the reciprocal axes of the conventional cell.", "The remaining notes are on the crystal's structure and ground state.", "The gap in r²SCAN is typically 20 to 30% too narrow, by our tests."], "caution": "Some of these results are doubtful; see the notes after them.", "structure": {"cell": {"a": 4.399, "c": 22.491}, "sites": [["Ba", "2a", 0, 0, 0], ["Ba", "4e", 0, 0, 0.1765], ["Y", "4e", 0, 0, 0.4043], ["O", "2b", 0, 0, 0.5], ["O", "8g", 0, 0.5, 0.1075], ["F", "4e", 0, 0, 0.2947]], "relaxed_in": "r²SCAN", "starting_structure": "a calculated one, made by putting other elements into a structure from the Materials Project or the Crystallography Open Database and relaxing it with the learned potential PET-OMat"}, "values": {"has_imaginary_modes": true, "most_imaginary_frequency_cm-1": -113, "most_imaginary_at": "q = (1/2, 1/2, 0)", "highest_frequency_cm-1": 702, "optical_frequencies_at_gamma_cm-1": [-51, -51, 45, 45, 69, 69, 78, 92, 92, 120, 127, 127, 147, 161, 161, 167, 167, 180, 191, 204, 235, 235, 238, 238, 247, 283, 344, 402, 494, 494, 494, 494, 661], "highest_longitudinal_frequency_at_gamma_cm-1": 695, "frequencies_at_zone_boundary_cm-1": {"q = (1/2, 1/2, 0)": [-113, -107, -52, -47, -39, 29, 39, 90, 90, 96, 103, 108, 117, 119, 120, 138, 150, 152, 219, 221, 234, 262, 262, 264, 265, 273, 274, 293, 293, 387, 396, 519, 520, 561, 675, 702], "q = (1/2, 0, 1/2)": [-81, -30, 26, 48, 67, 71, 73, 79, 84, 94, 94, 100, 114, 133, 140, 162, 164, 182, 189, 216, 222, 228, 250, 251, 254, 268, 272, 286, 324, 364, 382, 488, 488, 553, 631, 679], "q = (0, 0, 1)": [-50, -50, 25, 25, 39, 39, 66, 77, 77, 78, 78, 82, 114, 137, 137, 149, 151, 151, 171, 171, 179, 192, 207, 235, 235, 238, 238, 281, 348, 384, 409, 494, 494, 494, 494, 694]}, "dispersion_cm-1": {"(ζ, 0, 0)": {"ζ = 0": [-51, 0, 0, 0, 10, 45, 45, 69, 78, 92, 92, 108, 120, 127, 131, 147, 161, 161, 167, 170, 180, 191, 204, 235, 235, 238, 247, 283, 344, 344, 402, 494, 494, 494, 601, 661], "ζ = 1/2*": [-81, -31, 26, 48, 62, 73, 79, 79, 84, 93, 94, 101, 107, 133, 147, 159, 165, 183, 189, 213, 225, 227, 249, 251, 260, 261, 274, 285, 324, 364, 382, 488, 488, 553, 631, 679], "ζ = 1": [-50, -50, 25, 25, 39, 39, 66, 77, 77, 78, 78, 82, 114, 137, 137, 149, 151, 151, 171, 171, 179, 192, 207, 235, 235, 238, 238, 281, 348, 384, 409, 494, 494, 494, 494, 694]}, "(ζ, ζ, 0)": {"ζ = 0": [-51, 0, 0, 0, 10, 45, 45, 69, 78, 92, 92, 108, 120, 127, 131, 147, 161, 161, 167, 170, 180, 191, 204, 235, 235, 238, 247, 283, 344, 344, 402, 494, 494, 494, 601, 661], "ζ = 1/4*": [-65, -43, 20, 24, 39, 49, 50, 88, 90, 92, 98, 101, 107, 113, 157, 157, 168, 170, 202, 210, 211, 230, 232, 242, 243, 255, 274, 286, 335, 361, 380, 504, 504, 544, 633, 675], "ζ = 1/2": [-113, -107, -52, -47, -39, 29, 39, 90, 90, 96, 103, 108, 117, 119, 120, 138, 150, 152, 219, 221, 234, 262, 262, 264, 265, 273, 274, 293, 293, 387, 396, 519, 520, 561, 675, 702]}, "(0, 0, ζ)": {"ζ = 0": [-51, -51, 0, 0, 0, 45, 45, 69, 69, 92, 92, 105, 120, 127, 127, 150, 161, 161, 167, 167, 180, 191, 204, 235, 235, 238, 238, 283, 341, 396, 402, 494, 494, 494, 494, 695], "ζ = 1/2*": [-51, -51, 16, 16, 38, 43, 43, 71, 71, 86, 86, 98, 116, 132, 132, 149, 156, 156, 170, 170, 180, 191, 206, 235, 235, 238, 238, 282, 344, 389, 407, 494, 494, 494, 494, 694], "ζ = 1": [-50, -50, 25, 25, 39, 39, 66, 77, 77, 78, 78, 82, 114, 137, 137, 149, 151, 151, 171, 171, 179, 192, 207, 235, 235, 238, 238, 281, 348, 384, 409, 494, 494, 494, 494, 694]}}, "density_of_states": {"bin_width_cm-1": 40, "percent_of_modes": [4, 10, 15, 9, 7, 10, 12, 3, 3, 5, 0, 0, 6, 2, 0, 2, 2, 1], "percent_imaginary": 8.1}, "mean_frequency_cm-1": null, "zero_point_energy_meV_per_atom": null, "vibrational_entropy_J_per_K_mol_atoms": null, "isochoric_heat_capacity_J_per_K_mol_atoms": null}, "ground_state": {"method": "r²SCAN", "program": "our DFT code", "energy_above_hull_meV_per_atom": 21, "magnetic_order": "none"}, "notes_on_the_results": {"notes": ["There are imaginary modes at 4 of the 4 wavevectors that were calculated. The lowest calculated mode is 113i cm⁻¹ at q = (1/2, 1/2, 0). It has 71% of its kinetic energy on O and 21% on F. O moves furthest. So the crystal would distort at 0 K, unless zero-point motion prevents it. Heat can make such a structure stable, which harmonic phonons can't show.", "The sums over the modes don't count as values, since they need every mode to be real. With every imaginary mode, which is 8.1% of all, taken as a real one of the same size, the sums over the zone give a mean frequency of 221 cm⁻¹, a zero-point energy of 41.2 meV per atom, and at 298 K an entropy of 33.3 and a heat capacity of 22.0 J/(K·mol of atoms). The lowest gap in the spectrum runs from 409 to 488 cm⁻¹."]}, "run_times": {"this_property": ["Our DFT code, r²SCAN single point, 13 runs (12 atoms, 72 k-points): 7 to 21 s each on 4 vCPUs (AMD EPYC), summing to 3.5 min.", "Our DFT code, r²SCAN single point, 25 runs (24 atoms, 36 k-points): 10 to 14 s each on 16 vCPUs (AMD EPYC), summing to 4.8 min.", "Our DFT code, r²SCAN DFPT permittivity and Born charges with their ground state (12 atoms, 49 k-points, further k-points of its own for the field's response): 17 s on 4 vCPUs (Intel Xeon 6975P-C).", "phonopy, phonon spectrum and thermal properties from given force constants (12 atoms): 3 s on 4 vCPUs (AMD EPYC).", "phonopy, phonon density of states from given force constants (12 atoms): 3 s on 4 vCPUs (AMD EPYC).", "phonopy, phonon dispersion from given force constants (12 atoms): 2 s on 4 vCPUs (AMD EPYC).", "Together these used 91 vCPU-minutes."]}}